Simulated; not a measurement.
{"formula": "NiZrBr6", "space_group": "P-31m", "property": "band gap", "method": {"name": "HSE06, without phonons or spin–orbit coupling", "program": "dft", "known_error": "In our tests on 44 magnetic insulators of 3d metals, HSE06 missed the measured gap, mostly an edge of absorption, by 0.7 eV on average, and was usually too wide."}, "notes": ["Whether the gap is direct is judged in the zone of the magnetic cell, which is twice as large as the crystal's primitive cell and folds its bands.", "Excitations within a partly filled d shell can absorb light far below this gap.", "The remaining notes are on the crystal's structure and ground state.", "r²SCAN+U+rVV10 can choose the wrong magnetic order, or give one to a crystal that really has none."], "structure": {"cell": {"a": 6.578, "c": 6.271}, "sites": [["Ni", "1a", 0, 0, 0], ["Zr", "1b", 0, 0, 0.5], ["Br", "6k", 0.3148, 0, 0.2425]], "relaxed_in": "r²SCAN+U+rVV10 (U = 2.4 eV on Ni)", "starting_structure": "a calculated one from the Open Quantum Materials Database"}, "values": {"band_gap_eV": 3.41, "gap_type": "indirect, but nearly direct", "least_direct_gap_eV": 3.43, "sizes_of_the_largest_moments_within_atomic_spheres_μB": {"Ni": 1.62}}, "ground_state": {"method": "r²SCAN+U+rVV10", "program": "dft", "energy_above_hull_meV_per_atom": 35, "band_gap_eV": 2.48, "magnetic_order": "antiferromagnetic"}, "run_times": {"this_property": ["HSE06 single point with band energies (16 atoms, 32 k-points, bands at 2 k-points, spin-polarised): 94 s on 16 vCPUs (Intel Xeon)."]}}